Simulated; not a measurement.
{"formula": "Dy(IO3)3", "space_group": "P2_1/c", "property": "relaxed structure and formation energy", "method": {"name": "r²SCAN", "program": "our DFT code", "known_error": "On compounds of trivalent lanthanides with 4f in the core in our tests, it missed measured volumes by 1.5% and five formation enthalpies by 0.1 eV per atom on average. Its competing phases and elements may have used any of our builds. Put on one zero, their energies agreed within 0.13 meV per atom in nine of ten, but about one magnetic run in fifty ended in another state."}, "notes": ["The values with spin–orbit coupling rest on a further run, with no atom moved. All the others leave it out. In our tests on six compounds, our DFT code and VASP differed by 0.01 eV per atom on average in the coupling's effect on the formation energy.", "The hull is built from a list of measured and predicted phases of these elements, in the same method. Most of those were relaxed by a learned potential and then loosely by DFT, which in a few left the potential's cell as it was.", "A label such as I1 counts that element's sites, in the structure's order.", "The relaxed crystal is itself among the listed phases, one from the Materials Project.", "Dy is calculated as trivalent, with its 4f electrons held in the core, so their moment and levels are left out. Its PAW file is pslibrary's, regenerated with an added f projector that was set by agreement with VASP.", "Holding 4f in the core leaves false steps in formation energy from one lanthanide to the next. In our tests against measurement, and relative to La₂O₃, the sesquioxides in plain r²SCAN are bound too weakly by 0.4 eV for each Pr, 0.25 for Nd and 0.1 for Sm, and too strongly by up to 0.1 for Tb to Er and 0.2 for Tm. Gd's and Lu's, with 4f in the valence, are 0.15 and 0.2 too weak on that scale. The steps are smaller in alloys. The energy above the hull mostly cancels these steps. A frozen 4f shell overstates the lanthanides' contraction. In our r²SCAN tests against measured cells, insulators' volumes were typically 2% too large with Pr or Nd and 1 to 2% too small with Dy to Tm, against 0.5% too large with Y, La or Lu.", "The gap in r²SCAN is usually too narrow, but the 4f levels that are left out, above all Pr's and Tb's, can really lie inside a wide gap, and make the real one narrower still.", "Its values with spin–orbit coupling are our DFT code's without it, plus the changes that VASP finds in r²SCAN, since our DFT code can't add it with our PAW files that hold 4f electrons in the core."], "structure": {"cell": {"a": 8.718, "b": 6.03, "c": 16.512, "beta": 114.62}, "sites": [["Dy", "4e", 0.1471, 0.211, 0.1038], ["I", "4e", 0.0763, 0.1861, 0.3572], ["I", "4e", 0.3555, 0.6488, 0.521], ["I", "4e", 0.4185, 0.5988, 0.8012], ["O", "4e", 0.0567, 0.0573, 0.6863], ["O", "4e", 0.0914, 0.607, 0.6689], ["O", "4e", 0.1212, 0.1272, 0.472], ["O", "4e", 0.1272, 0.6253, 0.4884], ["O", "4e", 0.3442, 0.5868, 0.889], ["O", "4e", 0.3422, 0.1741, 0.2558], ["O", "4e", 0.3529, 0.0668, 0.9415], ["O", "4e", 0.3628, 0.0134, 0.6368], ["O", "4e", 0.3934, 0.0256, 0.1179]], "relaxed_in": "r²SCAN", "before_relaxation": {"source": "a calculated one from the Materials Project", "space_group": "P2_1/c", "cell": {"a": 8.688, "b": 5.978, "c": 16.421, "beta": 114.61}, "sites": [["Dy", "4e", 0.1458, 0.2141, 0.103], ["I", "4e", 0.075, 0.186, 0.3553], ["I", "4e", 0.357, 0.6495, 0.521], ["I", "4e", 0.4187, 0.5985, 0.8003], ["O", "4e", 0.058, 0.059, 0.6896], ["O", "4e", 0.0946, 0.6081, 0.67], ["O", "4e", 0.1164, 0.121, 0.4698], ["O", "4e", 0.1281, 0.621, 0.4874], ["O", "4e", 0.3416, 0.5886, 0.8877], ["O", "4e", 0.3432, 0.1776, 0.256], ["O", "4e", 0.355, 0.0708, 0.9421], ["O", "4e", 0.3628, 0.01, 0.6358], ["O", "4e", 0.394, 0.0266, 0.1182]]}}, "values": {"formation_energy_eV_per_atom": -1.068, "energy_above_hull_meV_per_atom": 0, "band_gap_eV": 4.03, "gap_is_direct": false, "least_direct_gap_eV": 4.1, "density_g_per_cm3": 5.78, "volume_Å3_per_atom": 15.17, "magnetic_order_without_4f_moments": "none", "formation_energy_with_spin_orbit_eV_per_atom": -1.056, "band_gap_with_spin_orbit_eV": 3.98, "least_direct_gap_with_spin_orbit_eV": 4.01, "dimensions_of_bonding": 3, "is_polar": false, "nearest_neighbours_Å": {"I–O": 1.8, "Dy–O": 2.3}, "neighbours": {"Dy": "8 O (7 at 2.30 to 2.40 and 1 at 2.74 Å) [1 more O at 3.30 Å]", "I1 and I3": "3 O at 1.80 to 1.83 Å [IO₃ trigonal pyramid]", "I2": "4 O (1 at 1.83, 2 at 1.84 and 1 at 2.40 Å) [IO₃ trigonal pyramid]", "O1, O2, O3, O6, O8 and O9": "1 I at 1.80 to 1.83 Å and 1 Dy at 2.31 to 2.40 Å", "O4": "1 I at 1.84 Å and 2 Dy at 2.30 and 2.74 Å", "O5": "1 I at 1.82 Å", "O7": "2 I at 1.84 and 2.40 Å (105° apart)"}, "lowest_mixture_of_other_formulas": [{"formula": "I2O5", "space_group": "P2_1/c", "share_of_atoms": 0.538, "formation_energy_eV_per_atom": -0.221, "structure_is_from": "the Materials Project"}, {"formula": "DyO(IO3)", "space_group": "Pca2_1", "share_of_atoms": 0.462, "formation_energy_eV_per_atom": -1.897, "structure_is_by_analogy": true}], "energy_above_that_mixture_meV_per_atom": -73}, "measured": ["Measured on Dy(IO3)3 (phase not stated): density 5.86 g/cm³ (calculated X-ray density).", "Measured on Dy(IO3)3 (phase not stated): formation enthalpy -329 kcal/mol (298 K).", "Measured on Dy(IO3)3 (phase not stated): formation enthalpy -329 kcal/mol, or -1.1 eV/atom (298 K)."], "notes_on_the_results": {"notes": ["DFT reaches this structure both by itself and after a learned potential has taken the relaxation's first steps. No distortion of lower symmetry was looked for, except any that an order of spins or orbitals brings, so the crystal may be unstable against one.", "Through its 8 O, Dy shares edges with 1 Dy and 1 I, and corners with 6 I. Through its 3 O, I1 shares corners with 3 Dy. Through its 4 O, I2 shares edges with 1 Dy and 1 I, and a corner with 1 Dy. Through its 3 O, I3 shares corners with 2 Dy.", "The strongest bonds, judged by their lengths, form a three-dimensional network, which would be layers without the I–O bonds of 2.40 Å or more.", "The formation energy is relative to hcp Dy (taken without spin, though weak 5d moments would lower that metal by about 20 meV per atom in r²SCAN with 4f frozen), solid I₂ and O₂ molecules.", "Another structure of this formula, one from the Materials Project in space group P2_1/c too, lies 5 meV per atom above the crystal, which counts as a tie, and has nearly the same volume.", "No moments survive from a start with parallel spins.", "The band gap is indirect, from Γ to the zone-boundary point k = (0.5, 0, 0). The least direct gap lies at Γ. Here k is in the reciprocal axes of the conventional cell.", "In VASP's r²SCAN, the gap with spin–orbit coupling is 3.96 eV, against 4.01 eV without it."]}, "run_times": {"relaxation_and_ground_state": ["The learned potential PET-OMat, first guess at the structure, which DFT may not use (52 atoms): 13 s on 4 vCPUs (Intel Xeon).", "Our DFT code, r²SCAN single point, 3 runs (52 atoms): from 19 s (12 k-points, spin-polarised) to 28 s (48 k-points) on 16 vCPUs (AMD EPYC), summing to 69 s.", "Our DFT code, r²SCAN relaxation, 2 runs (52 atoms): 23 s (8 k-points, 6 steps) and 34 s (12 k-points, 9 steps) on 16 vCPUs (AMD EPYC).", "Our DFT code, r²SCAN single point with band energies, 2 runs (52 atoms, 18 k-points): 23 s (bands at 22 k-points) and 37 s (bands at 42 k-points) on 16 vCPUs (AMD EPYC)."]}}